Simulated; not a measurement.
{"formula": "SrMgSn2Cl8", "space_group": "P2/m", "property": "orbital make-up of the electronic states", "method": {"name": "r²SCAN+rVV10, with Löwdin's projections of the states", "program": "our DFT code", "known_error": "In our tests on 61 crystals, our DFT code and VASP agreed within 0.05 eV on a centre and 1 point on a share nine times in ten, but another choice of orbitals often changes a share by 10 to 60% of itself, and typically moves a centre by 0.1 eV, or by 0.3 for an early metal's d and 0.7 for a metal's p."}, "notes": ["Our DFT code projects the states on free atoms' orbitals, made orthogonal by Löwdin's method, and our own script averages over energy, so counts and shares are approximate.", "A shell's centre is the mean energy of the middle 80% of its filled states, over all its element's atoms, and its marks are the means around their 10% and 90% points. Its count includes its share of the bonds, so a formally empty shell has one too.", "Energies are from the valence-band top, and states are counted down to −17 eV. A shell may have gaps between its marks, so its centre is a mean and needn't be a level. Weight in a distant band can pull a mark far out, and the centre too.", "The shares of the highest filled and the lowest empty state are means over any states that are degenerate with them. Those within 0.3 eV can differ, since a flatter band nearby can outweigh that state.", "The rest of the states lies in shells that aren't named, such as most elements' outer s, or in no orbital, as between the atoms. Most metals' empty p shells aren't projected on, so their neighbours' counts and shares take in part of that weight.", "The empty d shell of Sr is projected on for the shares, and not for the counts.", "The d shell of Sr is wide enough to take in part of the neighbours' states, so its weight in the filled states can be too high.", "These states are calculated without spin–orbit coupling, which would split Sn 5p.", "The remaining notes are on the crystal's structure and ground state.", "The gap of a halide in r²SCAN+rVV10 is typically 25 to 35% too narrow, by our tests."], "structure": {"cell": {"a": 6.26, "b": 8.306, "c": 6.488, "beta": 90.41}, "sites": [["Sr", "1a", 0, 0, 0], ["Mg", "1b", 0, 0.5, 0], ["Sn", "2l", 0.5, 0.2649, 0.5], ["Cl", "2m", 0.2573, 0, 0.6377], ["Cl", "2n", 0.2249, 0.5, 0.677], ["Cl", "4o", 0.2338, 0.2789, 0.144]], "relaxed_in": "r²SCAN+rVV10", "starting_structure": "a calculated one from the Alexandria database"}, "values": {"filled_shells": {"Sn 5s": {"electrons_per_atom": 2.0, "centre_eV": -4.58, "lower_mark_eV": -7.4, "upper_mark_eV": -0.3}, "Sn 5p": {"electrons_per_atom": 1.3, "centre_eV": null, "lower_mark_eV": null, "upper_mark_eV": -2.8}, "Cl 3p": {"electrons_per_atom": 5.6, "centre_eV": -2.71, "lower_mark_eV": -4.2, "upper_mark_eV": -1.5}}, "shares_within_0.3_eV_of_the_valence_band_top_percent": {"Cl 3p": 64, "Sn 5s": 33, "Sr 4d": 1, "the rest": 2}, "shares_within_0.3_eV_of_the_conduction_band_bottom_percent": {"Sn 5p": 70, "Cl 3p": 10, "Sr 4d": 2, "the rest": 18}, "shares_of_the_highest_filled_state_percent": {"Cl 3p": 66, "Sn 5s": 32, "Sr 4d": 1, "the rest": 1}, "shares_of_the_lowest_empty_state_percent": {"Sn 5p": 77, "Cl 3p": 6, "Sr 4d": 1, "the rest": 17}}, "ground_state": {"method": "r²SCAN+rVV10", "program": "our DFT code", "energy_above_hull_meV_per_atom": 84, "magnetic_order": "none"}, "notes_on_the_results": {"notes": ["Part of Sn 5p lies far down, among the s bands, which pull its lower mark down to −14.9 eV, and can pull its centre too, which comes out at −5.35 eV, so neither is given as a value."]}, "run_times": {"this_property": ["Our DFT code, r²SCAN+rVV10 single point with density of states, 2 runs (12 atoms, 48 k-points, 567-point k-mesh for the density of states): 34 to 41 s each on 16 vCPUs (Intel Xeon).", "Of these, the runs added for the analysis of the shells (methods run: r²SCAN+rVV10) used 9.1 vCPU-minutes.", "Of these, the runs added for the analysis of the band edges (methods run: r²SCAN+rVV10) used 11 vCPU-minutes.", "A calculation may also rest on runs that weren't added for it."]}}